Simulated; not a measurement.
{"formula": "Ge3N4", "space_group": "Fd-3m", "property": "Raman spectrum", "method": {"name": "harmonic modes at Γ, from force constants, Born charges and Raman tensors by perturbation theory in r²SCAN, with Placzek's formula for a powder's areas at 532 nm and 300 K, off resonance", "program": "The DFT code, with our own scripts for the modes, their symmetries and their areas", "known_error": "In our tests on 40 insulators, half of 110 measured Raman lines were met within 1.4%, and nine in ten within 7%; the line of largest area was the one that is measured strongest in 8 of 10 crystals (whose spectra we took from memory), and no efficiency was set against a measured one."}, "notes": ["Strongest means of largest area. Widths aren't calculated, and a narrow line may stand taller.", "Only a few kinds of bond are examined in naming a mode's motion, so it may also stretch others.", "The remaining notes are on the crystal's structure and ground state.", "The gap in r²SCAN is typically 20 to 30% too narrow, by our tests."], "caution": "Some of these results are doubtful; see the notes after them.", "structure": {"origin_choice": 2, "cell": {"a": 8.215}, "sites": [["Ge", "8a", 0.125, 0.125, 0.125], ["Ge", "16d", 0.5, 0.5, 0.5], ["N", "32e", 0.2581, 0.2581, 0.2581]], "relaxed_in": "r²SCAN", "starting_structure": "a calculated one from the Materials Project"}, "values": {"lines_allowed_by_symmetry": 5, "strongest_line_cm-1": 725, "strongest_line_percent_of_area": 66, "strongest_line_efficiency_1e-9_per_cm_per_sr": 160, "total_efficiency_1e-9_per_cm_per_sr": 240, "lines": [{"frequency_cm-1": 251, "symmetry": "T2g", "area_percent_of_strongest": "<1", "kinetic_energy_and_motion": "Ge 91%"}, {"frequency_cm-1": 472, "symmetry": "Eg", "area_percent_of_strongest": "<1", "kinetic_energy_and_motion": "N 100%"}, {"frequency_cm-1": 584, "symmetry": "T2g", "area_percent_of_strongest": 4, "kinetic_energy_and_motion": "N 91%; stretches Ge–N"}, {"frequency_cm-1": 725, "symmetry": "T2g", "area_percent_of_strongest": 100, "kinetic_energy_and_motion": "N 100%; stretches Ge–N"}, {"frequency_cm-1": 853, "symmetry": "A1g", "area_percent_of_strongest": 48, "kinetic_energy_and_motion": "N 100%; stretches Ge–N"}], "optical_modes_by_where_symmetry_allows_them": {"Raman": "A1g + Eg + 3T2g", "infrared": "4T1u", "neither Raman nor infrared": "2A2u + 2Eu + T1g + 2T2u"}, "mean_electronic_permittivity": 6.31}, "ground_state": {"method": "r²SCAN", "program": "dft", "energy_above_hull_meV_per_atom": 108, "magnetic_order": "none"}, "notes_on_the_results": {"notes": ["With a least direct gap of only 2.71 eV in r²SCAN, the Raman strengths are rough, and in our test a gap of 1.2 eV gave ZnO the wrong strongest line. They grow fast as a gap narrows, so any error in the gap shows in them, and a laser of 2.33 eV that is near the real gap, or above it, gives other strengths, by resonance.", "A separate calculation of its harmonic spectrum, by frozen waves, found no imaginary mode at its own wavevectors.", "The remaining notes are on the crystal's structure and ground state.", "The crystal lies 108 meV per atom above another structure of this formula, one from the Materials Project in space group P31c."]}, "run_times": {"this_property": ["r²SCAN DFPT Γ-point phonons, permittivity and Born charges with their ground state (14 atoms, 5×5×5 k-mesh, further k-points of its own for the field's response): 42 s on 4 vCPUs (AMD EPYC 9R45).", "r²SCAN DFPT Raman tensors and χ⁽²⁾ with their ground state (14 atoms, 4×4×4 k-mesh, 5×5×5 k-mesh for the density and further k-points of its own for the field's response): 32 s on 16 vCPUs (AMD EPYC).", "Together these used 11 vCPU-minutes."]}}